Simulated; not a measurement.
{"formula": "NiRuRh2", "space_group": "Pmmm", "property": "electric field gradients and quadrupole couplings", "method": {"name": "r²SCAN", "program": "our DFT code", "known_error": "In our tests on 74 crystals, none a known magnet or with a U, 83 quadrupole couplings lay typically 10% from the measured ones, but small ones can be far off, and in four salts with nearly degenerate d orbitals Fe's Mössbauer splittings were mostly 1.6 to 3 times too large."}, "notes": ["The gradients are for atoms at rest. Vzz is the tensor's principal value of largest size. A coupling is the size of eQVzz/h, for the isotope's tabulated quadrupole moment Q (Stone, IAEA, INDC(NDS)-0833, 2021).", "The gradient at Ni is less sure than the known error says. In our repeats of gradients over 0.3 × 10²¹ V/m² that passed our other checks, our DFT code's and VASP's sizes differed by over a quarter at 17 of 48 sites of Ni and 12 of 44 of Ir, against 4% of all others.", "The gradients are those of the magnetic state, whose order, uneven filling of the orbitals or slight distortion can give a site a gradient or an asymmetry that the structure's symmetry forbids. Where it makes a site's atoms differ, the largest is given. An NQR line leaves out the hyperfine field of that order, which would split it.", "The remaining notes are on the crystal's structure and ground state.", "r²SCAN can give a metal moments that are too large, or that the real one lacks, and can choose the wrong order."], "caution": "Some of these results are doubtful; see the notes after them.", "values": {"sites": {"Ni": {"Vzz_1e21_V_per_m2": 2.85, "asymmetry": 0.56, "Vzz_axis": "along c (towards a neighbouring Ru)", "isotope": "61Ni", "quadrupole_coupling_size_MHz": 11.1, "highest_NQR_line_MHz": 5.86}, "Ru": {"Vzz_1e21_V_per_m2": 1.19, "asymmetry": 0.35, "isotope": "101Ru", "quadrupole_coupling_size_MHz": 13.2, "highest_NQR_line_MHz": 3.87}, "Rh": {"Vzz_1e21_V_per_m2": -1.84, "asymmetry": 0.73}}}, "structure": {"cell": {"a": 2.663, "b": 3.703, "c": 5.248}, "sites": [["Ni", "1a", 0, 0, 0], ["Ru", "1c", 0, 0, 0.5], ["Rh", "2t", 0.5, 0.5, 0.2462]], "relaxed_in": "r²SCAN", "starting_structure": "a calculated one from the Alexandria database"}, "ground_state": {"method": "r²SCAN", "program": "our DFT code", "energy_above_hull_meV_per_atom": 48, "magnetic_order": "antiferromagnetic"}, "notes_on_the_results": {"notes": ["By Löwdin's projections, Ni's d orbitals hold 8.75 electrons, and dxy + dx²−y² − (dxz + dyz)/2 − dz² is +0.10, with z along the axis of Vzz. These counts move charge from anions to cations, so they compare only between sites with like neighbours, and to about 0.03 electron. A positive imbalance makes Vzz more positive, but uneven p orbitals, which aren't counted, often outweigh it.", "At Ru and Rh, a coarser mesh of k-points may change the gradient by up to a quarter, or by 0.04 × 10²¹ V/m² where it is small."]}, "run_times": {"this_property": ["Our DFT code, r²SCAN single point with electric field gradients, 2 runs (8 atoms, spin-polarised): 38 s (1,800 k-points) and 73 s (3,876 k-points) on 16 vCPUs (AMD EPYC).", "Our DFT code, r²SCAN single point (8 atoms, 2,090 k-points, spin-polarised): 59 s on 16 vCPUs (AMD EPYC).", "Together these used 45 vCPU-minutes."]}}